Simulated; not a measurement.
{"formula": "Mn3Si", "space_group": "Fm-3m", "property": "relaxed structure and ground state", "method": {"name": "vdW-DF-cx", "program": "VASP 6.6.1", "in_general": "The crystal is relaxed with density functional theory in VASP, a plane-wave PAW code, using vdW-DF-cx, a nonlocal van der Waals functional, with spin. DFT starts from a learned potential's guess (PET-MAD or PET-OMat) where that lies near the starting structure, and from the starting structure too where the guess goes far. A few collinear magnetic orders are tried wherever a moment survives, and the relaxation keeps the starting symmetry unless such an order lowers it. All this is at 0 K, for perfectly ordered crystals, without zero-point energy, spin–orbit coupling or a Hubbard U. VASP gives the energies, forces and stresses, and our own optimiser moves the atoms and the cell, with the stress corrected for the finite cutoff.", "caveats": ["This functional's exchange is a GGA's, which makes a magnetic insulator's gap far too narrow, or closes it. In our test rev-vdW-DF2 gave NiCl₂ 1.0 eV, where HSE06 gave 4.2."]}, "notes": ["This functional's exchange is a GGA's, which makes a magnetic insulator's gap far too narrow, or closes it. In our test rev-vdW-DF2 gave NiCl₂ 1.0 eV, where HSE06 gave 4.2."], "values": {"volume_Å3_per_atom": 10.77, "density_g_per_cm3": 7.43, "formation_energy_eV_per_atom": -0.365, "band_gap_eV": 0.0, "magnetic_order": "antiferromagnetic", "net_spin_moment_μB_per_formula_unit": 0.0, "largest_atomic_spin_moment_μB": 2.02}, "structure": {"cell": {"a": 5.565}, "sites": [["Mn", "4a", 0, 0, 0], ["Mn", "8c", 0.25, 0.25, 0.25], ["Si", "4b", 0.5, 0.5, 0.5]], "relaxed_in": "vdW-DF-cx", "starting_structure": "a measured one from the Crystallography Open Database", "before_relaxation": {"space_group": "Fm-3m", "cell": {"a": 5.722}, "sites": [["Mn", "4a", 0, 0, 0], ["Mn", "8c", 0.25, 0.25, 0.25], ["Si", "4b", 0.5, 0.5, 0.5]]}}, "measured": ["Measured at an unlisted temperature: a = 5.722 Å (Acta Chemica Scandinavica, 1960; COD 9015794). The relaxed volume is 8.0% smaller."], "notes_on_the_results": {"notes": ["Relaxed Mn₃Si: space group Fm-3m, 4 atoms in the primitive cell, 10.77 Å³ per atom, 7.43 g/cm³", "Neighbours: Mn1 has 8 Mn at 2.41 Å and 6 Si at 2.78 Å. Mn2 has 4 Si at 2.41 Å and 10 Mn (4 at 2.41 and 6 at 2.78 Å). Si has 14 Mn (8 at 2.41 and 6 at 2.78 Å). The shortest Si–Si distance is 3.94 Å.", "Formation energy: −0.365 eV per atom, from antiferromagnetic fcc Mn (space group Fm-3m, not its usual form) and Si (space group Fd-3m).", "Magnetism: antiferromagnetic, with no net moment. Spins are opposed in half of the Mn1–Mn1 pairs at 3.94 Å and in all at 5.57 Å. The spins form alternating (111) layers, 3.2 Å apart. The moments within atomic spheres, whose radii are about 0.4 of each atom's shortest bond and so grow with it, are Mn1 ±2.02, Mn2 ±0.27 μB.", "This is the lowest state found from 13 collinear starts. On the structure relaxed from parallel spins, rougher runs with fewer k-points give the states these energies in meV per magnetic atom, by the share of Mn1–Mn1 pairs that are opposed: this order (half at 3.95 Å), −16.5; parallel on Mn1 with Mn2 opposed, 0; 2/3 at 3.95 Å, +10.1; no moments, +353. With each relaxed and with the full k-points, this state lies 17.3 meV per magnetic atom below the state whose large Mn spins are parallel. The atoms that count as magnetic here are 1/3 of the Mn.", "Band gap (vdW-DF-cx): none, so it is a metal. The density of states at the Fermi level, averaged over about 0.1 eV, is 1.09 per eV per atom."]}, "run_times": {"this_calculation": ["VASP, vdW-DF-cx single point, 16 runs: from 29 s (4 atoms, 8×8×8 k-mesh, spin-polarised, light settings) to 6.2 min (4 atoms, 5×5×5 k-mesh, spin-polarised, light settings) on 16 vCPUs, summing to 36 min.", "The learned potential PET-OMat, finite-difference Hessian to precondition DFT's relaxation, 3 runs: from 7 s (4 atoms) to 11 s (8 atoms) on 4 vCPUs (AMD EPYC), summing to 27 s.", "VASP, vdW-DF-cx relaxation, 3 runs (spin-polarised, 3 steps): from 78 s (4 atoms, 432 k-points) to 4.6 min (8 atoms, 256 k-points) on 16 vCPUs, summing to 9.6 min.", "VASP, vdW-DF-cx single point with band energies (8 atoms, 1,372 k-points, bands at 150 k-points, spin-polarised): 5.5 min on 16 vCPUs (Intel Xeon).", "Together these used 14 vCPU-hours."]}}